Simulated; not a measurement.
{"formula": "ScHfCo2", "space_group": "Fm-3m", "property": "Bader charges", "method": {"name": "r²SCAN, with Bader's analysis of the density", "program": "our DFT code", "known_error": "In our tests on over 100 crystals, our DFT code's and VASP's mean charges of an element differed by 0.01 e in the median, and by about 0.3 e at most, in perchlorates, where our DFT code's match a calculation with all the electrons."}, "notes": ["A Bader charge is not an oxidation state: in a salt it's usually smaller, and in an alloy it also counts how the atoms share the space.", "Our own script averages the atoms' charges, and gives any maximum of the density on a bond between two like atoms of a non-metal or metalloid to those atoms.", "Electrons between the atoms, as in an electride, count as an atom's unless the density has a maximum there.", "The values leave out spin–orbit coupling.", "The remaining notes are on the crystal's structure and ground state.", "r²SCAN puts the magnetic metals Cr, Fe and Co too low in energy beside many of their compounds, so one that has been made can seem unstable, most of all where that element is among its competing phases.", "r²SCAN can give a metal moments that are too large, or that the real one lacks, and can choose the wrong order."], "structure": {"cell": {"a": 6.296}, "sites": [["Sc", "4a", 0, 0, 0], ["Hf", "4b", 0.5, 0.5, 0.5], ["Co", "8c", 0.25, 0.25, 0.25]], "relaxed_in": "r²SCAN", "starting_structure": "a calculated one from the Materials Project"}, "values": {"mean_charges_e": {"Sc": 1.48, "Hf": 1.3, "Co": -1.39}, "mean_basin_volumes_Å3": {"Sc": 10.2, "Hf": 14.7, "Co": 18.7}}, "ground_state": {"method": "r²SCAN", "program": "our DFT code", "energy_above_hull_meV_per_atom": 7, "magnetic_order": "ferromagnetic"}, "notes_on_the_results": {"notes": ["The remaining notes are on the crystal's structure and ground state.", "The crystal lies 7 meV per atom above another structure of this formula, one from Alexandria in space group P4/mmm."]}, "run_times": {"this_property": ["Our DFT code, r²SCAN single point with Bader charges (4 atoms, 15×15×15 k-mesh, spin-polarised): 38 s on 4 vCPUs (AMD EPYC)."]}}